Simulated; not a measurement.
{"material": "amorphous SiO₂/largely crystalline HfO₂ with an oxide layer of 50% Sr and 50% V", "family": "dipole layers between amorphous silica and largely crystalline hafnia", "design": {"dopant": "V", "codopant": "Sr", "share": 50}, "added_cations_1e14_per_cm2": {"Sr": 3.63, "V": 3.63}, "method": "Learned potentials made this structure. NEP89 quenched the two films, and PET-MAD relaxed them, and then, with every mass set to 25 u, melted the middle of the stack at 5000 K, held it at 3200 K for 4.5 ps, cooled it to 1400 K in 9 ps and then to 100 K, and relaxed it. r²SCAN at 500 eV (PAW, Γ point, dipole correction) then relaxed it for up to 12 steps, towards 0.12 eV/Å. Atoms tagged 0 stayed where the potentials put them, and those tagged 2 moved as one body. The undoped stacks' and crystalline oxides' values were calculated beforehand in the DFT code, with the same PAW files. A threshold shift is the vacuum step of a blank, which is the same stack with a layer of HfO₂, less this stack's.", "check_against_measurements": "This method missed its check: for six elements, differences between mean shifts were 0.32 V off, where 0.25 was allowed and predicting no change gives 0.44. That supports a large change's direction, and not its size. The other quantities are unchecked. Measured with Sr alone, in other stacks: the most negative of five caps of unknown dose (Kirsch et al., Applied Physics Letters, 2008), whose shifts were 0.25 to 0.6 V in size (Sivasubramani et al., VLSI Symposium 2007). No measured shift was compared for V.", "limits": "There is no silicon channel, gate metal or fixed charge, and the layer was put at the interface by hand. The potentials have no explicit long-range electrostatics. PET-MAD's energies favour large dipoles more than r²SCAN's do, so it probably exaggerates differences between layers. The slab's free faces can set its gap. The melt's height is fixed by an assumed volume for each oxide, which the added thickness mostly repeats.", "note": "This is one small glass. Its step scatters from glass to glass by 0.6 to 1.2 V, depending on the layer, so only the mean of many is a prediction. A state's shares are as the DFT code divides it among the atoms, and another division would give other shares.", "zero_of_the_shifts": "The blank only adds HfO₂ to HfO₂, which should shift nothing, yet its vacuum step lies 0.26 ± 0.05 V from that of the stack with no layer, for an unknown cause. So the zero of these shifts is unsure by about that much, and those from the blank were mostly more negative than the measured ones.", "threshold_shift_of_all_cells_V": {"mean": -0.648, "standard_error": 0.08, "cells": 126, "mean_from_the_stack_with_no_layer": -0.387}, "r2SCAN": {"vacuum_step_hafnia_less_silica_eV": -1.539, "slab_gap_eV": 2.314, "highest_filled_state_shares": {"O": 0.95, "Si": 0.0, "Hf": 0.03, "Sr": 0.02, "V": 0.0}, "lowest_empty_state_shares": {"O": 0.23, "Si": 0.0, "Hf": 0.03, "Sr": 0.0, "V": 0.74}, "threshold_shift_V": -0.084, "largest_force_left_eV_per_angstrom": 0.893, "dopants": {"Sr": {"effective_coordination_number": 5.81, "oxygen_bond_angstrom": 2.553, "share_of_its_oxygens_on_Si": 0.6, "share_of_its_oxygens_on_Hf": 0.4}, "V": {"effective_coordination_number": 4.0, "oxygen_bond_angstrom": 1.731, "share_of_its_oxygens_on_Si": 0.12, "share_of_its_oxygens_on_Hf": 0.71}}, "Si_O_Si_bridges": 45, "oxygens_on_one_Si": 7, "O_O_bonds": 0}, "structure_from_the_learned_potentials": {"cell_angstrom": [10.5, 10.5, 29.0], "elements": "O Si O Si O O O Si Si Si Si O O O O O O O Si O O O O O O O O Si Si O O O Si Si Si Si O O O O O Si O Si Si O O Si O O O Si Si Si O O Si O O O O O O O O O O Si Si O O Si O O O O Hf O Hf O Hf O O O O O O O Hf O O O O Hf O Hf Hf Hf Hf Hf O O O O O O O O Hf Hf O O O O O O O O Hf Hf O O Hf O Hf O O Hf O Hf O Hf O O Hf O Hf O Hf Hf O Hf O O O O Sr O O Sr O O O O O Sr V O O V O V V O Sr O", "tags": "1110001101110111100011001101110100101100111100011110000000010000010000011221121111111212211212212211222212111121112221121222222221121121221211221111111111111111111111", "positions_angstrom": [[8.049, 4.232, 11.371], [4.124, 2.942, 11.592], [6.585, 2.827, 9.479], [8.991, 2.382, 6.19], [5.299, 9.043, 7.089], [9.316, 6.219, 5.104], [1.916, 0.734, 13.112], [8.834, 0.563, 11.45], [4.609, 7.704, 7.672], [1.846, 4.848, 10.94], [8.695, 5.499, 14.663], [1.944, 0.144, 10.383], [9.418, 9.768, 7.451], [10.343, 1.033, 11.665], [6.913, 5.511, 9.485], [2.385, 6.401, 10.769], [4.215, 5.294, 9.382], [3.86, 3.095, 7.977], [1.38, 1.75, 6.549], [6.755, 5.609, 5.096], [2.928, 4.086, 11.915], [4.503, 7.78, 9.328], [10.026, 8.776, 5.103], [5.055, 3.831, 5.837], [5.406, 3.99, 11.303], [7.995, 0.962, 12.762], [8.08, 2.36, 7.544], [3.983, 6.567, 10.388], [9.382, 5.257, 11.546], [9.346, 6.957, 11.737], [10.437, 7.407, 7.301], [4.853, 4.419, 16.148], [5.292, 5.45, 5.77], [2.692, 6.386, 6.121], [2.763, 1.05, 9.32], [8.342, 5.941, 8.729], [4.868, 6.729, 11.692], [9.487, 5.492, 9.756], [0.071, 2.704, 6.462], [8.96, 0.892, 5.485], [1.895, 4.132, 9.488], [1.21, 0.115, 11.857], [0.429, 4.646, 11.618], [9.956, 8.368, 11.267], [9.948, 10.167, 5.953], [8.339, 5.241, 7.289], [8.464, 3.611, 5.271], [7.436, 1.639, 8.82], [8.376, 1.082, 10.001], [8.654, 9.41, 11.401], [4.529, 2.369, 12.994], [4.161, 2.634, 6.455], [5.199, 0.071, 7.604], [8.218, 5.172, 5.67], [0.951, 0.298, 5.95], [2.693, 2.35, 5.783], [10.4, 7.28, 5.67], [2.547, 5.174, 7.214], [3.906, 0.121, 8.582], [0.675, 9.056, 12.065], [8.208, 7.57, 8.57], [5.4, 6.366, 7.137], [3.919, 6.022, 5.086], [6.625, 0.3, 8.311], [1.715, 1.569, 8.112], [3.601, 2.066, 10.33], [4.995, 1.237, 6.478], [9.597, 8.398, 8.301], [3.162, 4.442, 8.542], [3.12, 7.67, 7.015], [1.366, 6.71, 5.269], [6.751, 4.158, 10.404], [9.77, 2.151, 16.377], [1.752, 9.698, 23.909], [1.753, 6.2, 23.914], [1.952, 7.74, 15.418], [1.746, 4.645, 19.893], [1.75, 2.697, 23.91], [4.982, 10.029, 18.132], [0.705, 6.269, 20.314], [0.029, 2.613, 18.26], [0.605, 2.98, 20.255], [9.331, 1.006, 18.723], [5.882, 6.23, 20.263], [1.834, 2.053, 17.943], [4.157, 4.45, 21.9], [9.506, 7.703, 17.552], [9.407, 4.455, 21.899], [2.903, 7.948, 23.485], [6.118, 9.758, 20.276], [6.751, 0.777, 18.289], [9.41, 7.948, 21.9], [9.313, 4.944, 13.284], [2.899, 0.948, 23.482], [6.678, 0.95, 22.096], [9.531, 5.676, 17.82], [0.317, 9.698, 22.38], [5.568, 6.199, 22.384], [2.29, 8.107, 20.053], [7.188, 7.958, 19.74], [9.404, 0.954, 21.897], [1.432, 4.45, 22.095], [9.443, 9.702, 23.848], [9.441, 2.702, 23.85], [4.415, 1.23, 17.173], [9.445, 6.2, 23.856], [1.102, 9.929, 16.865], [8.815, 3.917, 18.659], [7.9, 8.096, 16.276], [7.412, 4.512, 19.954], [6.682, 4.451, 22.094], [1.616, 7.792, 18.185], [7.508, 6.084, 17.016], [0.728, 9.449, 20.138], [4.153, 0.949, 21.9], [7.004, 6.199, 23.913], [4.194, 9.7, 23.858], [6.948, 2.608, 20.399], [3.385, 2.865, 17.091], [8.149, 0.95, 23.482], [3.239, 6.23, 20.069], [4.194, 6.197, 23.853], [8.153, 7.949, 23.484], [1.437, 7.949, 22.094], [2.9, 4.447, 23.484], [7.001, 2.702, 23.911], [6.684, 7.948, 22.096], [5.564, 2.701, 22.384], [7.003, 9.698, 23.91], [7.66, 0.716, 20.07], [8.738, 9.887, 16.644], [5.565, 9.698, 22.385], [6.484, 8.485, 17.899], [8.389, 6.314, 19.569], [0.314, 2.7, 22.381], [3.915, 9.225, 16.567], [8.151, 4.45, 23.483], [1.428, 0.949, 22.093], [8.051, 1.249, 16.789], [0.316, 6.2, 22.384], [3.465, 4.152, 18.768], [10.242, 9.448, 18.344], [4.159, 7.955, 21.903], [4.191, 2.699, 23.852], [4.425, 6.598, 17.755], [7.258, 9.027, 14.466], [6.33, 8.471, 11.081], [2.647, 2.912, 15.309], [5.532, 10.142, 12.872], [4.756, 4.859, 13.72], [10.362, 8.522, 9.695], [6.599, 0.943, 15.214], [3.608, 9.378, 19.366], [9.608, 4.921, 15.894], [8.594, 9.326, 19.68], [3.752, 0.716, 14.574], [6.5, 4.62, 16.528], [7.073, 5.017, 14.764], [8.73, 7.093, 14.79], [4.545, 5.622, 18.988], [0.768, 4.635, 18.111], [2.247, 8.622, 16.716], [6.859, 0.017, 13.813], [7.157, 3.127, 16.62], [0.497, 2.902, 14.289], [6.025, 4.529, 18.491]]}, "structure_after_r2SCAN": {"cell_angstrom": [10.5, 10.5, 29.0], "elements": "O Si O Si O O O Si Si Si Si O O O O O O O Si O O O O O O O O Si Si O O O Si Si Si Si O O O O O Si O Si Si O O Si O O O Si Si Si O O Si O O O O O O O O O O Si Si O O Si O O O O Hf O Hf O Hf O O O O O O O Hf O O O O Hf O Hf Hf Hf Hf Hf O O O O O O O O Hf Hf O O O O O O O O Hf Hf O O Hf O Hf O O Hf O Hf O Hf O O Hf O Hf O Hf Hf O Hf O O O O Sr O O Sr O O O O O Sr V O O V O V V O Sr O", "tags": "1110001101110111100011001101110100101100111100011110000000010000010000011221121111111212211212212211222212111121112221121222222221121121221211221111111111111111111111", "positions_angstrom": [[8.083, 4.352, 11.471], [4.197, 2.916, 11.508], [6.799, 2.684, 9.664], [8.991, 2.382, 6.19], [5.299, 9.043, 7.089], [9.316, 6.219, 5.104], [1.82, 1.065, 13.009], [8.731, 0.594, 11.299], [4.609, 7.704, 7.672], [1.894, 4.859, 10.93], [8.694, 5.969, 14.578], [1.808, 0.312, 10.374], [9.418, 9.768, 7.451], [10.148, 1.125, 11.818], [6.948, 5.398, 9.444], [2.446, 6.396, 10.807], [4.211, 5.284, 9.391], [3.86, 3.095, 7.977], [1.38, 1.75, 6.549], [6.755, 5.609, 5.096], [2.943, 3.995, 11.863], [4.483, 7.768, 9.306], [10.026, 8.776, 5.103], [5.055, 3.831, 5.837], [5.437, 3.992, 11.23], [7.506, 1.202, 12.161], [8.08, 2.36, 7.544], [4.053, 6.596, 10.379], [9.432, 5.367, 11.535], [9.372, 7.063, 11.686], [10.437, 7.407, 7.301], [4.815, 5.042, 15.987], [5.292, 5.45, 5.77], [2.692, 6.386, 6.121], [2.765, 1.057, 9.299], [8.342, 5.941, 8.729], [4.903, 6.671, 11.724], [9.505, 5.524, 9.77], [0.071, 2.704, 6.462], [8.96, 0.892, 5.485], [1.884, 4.138, 9.484], [1.098, 0.295, 11.846], [0.467, 4.695, 11.646], [9.988, 8.487, 11.253], [9.948, 10.167, 5.953], [8.339, 5.241, 7.289], [8.464, 3.611, 5.271], [7.534, 1.552, 8.795], [8.643, 0.919, 9.75], [8.653, 9.455, 11.466], [4.684, 2.327, 12.887], [4.161, 2.634, 6.455], [5.199, 0.071, 7.604], [8.218, 5.172, 5.67], [0.951, 0.298, 5.95], [2.693, 2.35, 5.783], [10.4, 7.28, 5.67], [2.547, 5.174, 7.214], [3.906, 0.121, 8.582], [0.677, 9.207, 12.069], [8.208, 7.57, 8.57], [5.4, 6.366, 7.137], [3.919, 6.022, 5.086], [6.625, 0.3, 8.311], [1.715, 1.569, 8.112], [3.667, 2.04, 10.275], [4.995, 1.237, 6.478], [9.597, 8.398, 8.301], [3.162, 4.442, 8.542], [3.12, 7.67, 7.015], [1.366, 6.71, 5.269], [6.842, 4.11, 10.435], [9.575, 2.813, 15.875], [1.501, 10.396, 23.475], [1.502, 6.899, 23.48], [1.82, 8.435, 15.045], [1.661, 5.228, 19.539], [1.499, 3.396, 23.476], [4.834, 10.631, 17.811], [0.382, 6.833, 19.801], [-0.163, 3.406, 17.715], [0.468, 3.604, 19.813], [9.145, 1.793, 18.286], [5.652, 7.037, 19.885], [1.607, 2.74, 17.364], [3.906, 5.149, 21.466], [9.367, 8.492, 17.226], [9.155, 5.154, 21.465], [2.652, 8.647, 23.051], [5.872, 10.469, 19.84], [6.588, 1.415, 17.859], [9.159, 8.646, 21.466], [9.394, 5.217, 13.318], [2.648, 1.647, 23.048], [6.427, 1.649, 21.663], [9.718, 6.572, 17.846], [0.066, 10.397, 21.946], [5.316, 6.898, 21.95], [2.073, 8.735, 19.625], [7.017, 8.686, 19.388], [9.152, 1.653, 21.463], [1.181, 5.149, 21.661], [9.192, 10.401, 23.414], [9.19, 3.401, 23.416], [4.204, 1.853, 16.914], [9.194, 6.898, 23.422], [1.059, 10.516, 16.607], [8.851, 4.78, 18.432], [7.796, 8.731, 15.959], [7.372, 5.234, 19.653], [6.431, 5.15, 21.66], [1.499, 8.166, 17.774], [7.32, 6.826, 16.741], [0.537, 10.11, 19.681], [3.902, 1.648, 21.466], [6.753, 6.898, 23.479], [3.943, 10.399, 23.424], [6.845, 3.332, 19.989], [3.281, 3.539, 16.751], [7.898, 1.649, 23.048], [3.016, 6.875, 19.724], [3.943, 6.896, 23.419], [7.902, 8.648, 23.05], [1.186, 8.648, 21.66], [2.648, 5.146, 23.05], [6.75, 3.4, 23.477], [6.433, 8.647, 21.662], [5.312, 3.4, 21.95], [6.752, 10.397, 23.476], [7.462, 1.443, 19.64], [8.608, 10.576, 16.241], [5.314, 10.397, 21.951], [6.379, 9.18, 17.51], [8.223, 7.1, 19.298], [0.063, 3.399, 21.947], [3.832, 9.758, 16.268], [7.9, 5.149, 23.049], [1.177, 1.648, 21.659], [7.835, 1.907, 16.318], [0.065, 6.899, 21.95], [3.401, 4.737, 18.485], [10.01, 10.325, 17.939], [3.908, 8.654, 21.469], [3.94, 3.398, 23.418], [4.251, 7.253, 17.433], [7.154, 9.708, 14.14], [6.788, 7.991, 12.36], [2.792, 3.587, 14.864], [5.12, 10.281, 12.875], [4.627, 4.831, 13.624], [10.374, 8.593, 9.684], [6.347, 1.56, 14.89], [3.365, 9.997, 18.963], [9.591, 5.79, 15.927], [8.396, 10.097, 19.312], [3.51, 1.043, 14.558], [6.462, 5.303, 16.358], [7.084, 5.414, 14.581], [8.387, 7.586, 14.358], [4.397, 6.289, 18.675], [0.834, 5.292, 17.73], [2.145, 9.151, 16.431], [6.433, 0.596, 13.454], [7.136, 3.812, 16.61], [0.574, 3.213, 13.839], [5.932, 5.274, 18.265]]}, "run_times": ["melt and quench of 2 cells with the learned potential PET-MAD, 64 runs (166 atoms): 2,007 to 5,670 s each on 4 vCPUs (AMD EPYC, Intel Xeon).", "r²SCAN relaxation, 128 runs (166 atoms): 115 to 1,144 s each on 16 vCPUs (AMD EPYC, Intel Xeon).", "HSE06 single point, 4 runs (166 atoms): 723 to 1,045 s each on 16 vCPUs (AMD EPYC, Intel Xeon)."]}